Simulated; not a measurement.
{"formula": "Mg3V2O8", "space_group": "R-3m", "property": "point defect", "of": {"defect": "Li on Mg's site"}, "method": {"name": "r²SCAN supercell at one k-point, searched from several starting structures in PBEsol, relaxed in VASP, given its energies by single points in our DFT code, corrected for its size, and set against HSE06's band edges", "program": "VASP 6.6.1 for the supercells' structures, with our DFT code for their energies, our DFT code for the band edges and the permittivity, and pydefect 0.10.1 for the correction", "known_error": "Twenty-four acceptors' levels were 0.26 eV from measured ones on average, and mostly too deep, and localised holes were up to 0.8 eV too deep; formation energies were 0.5 eV off for Schottky and Frenkel pairs, nearly all in halides, and a like calculation of neutral oxygen vacancies was 0.8 eV off. All those tests but the oxygen vacancies' had VASP's energies for the supercells, and not our DFT code's. The cells weren't relaxed again in our DFT code, which would usually change the energies only slightly. A capture's relaxation and emission peak are more sensitive to that."}, "notes": ["Charges from +1 to −1 were calculated, in a supercell of 78 atoms whose images lie 9.8 Å apart. There, at one mean-value k-point, away from Γ, VASP relaxed nine defect structures with PBEsol, and then, with r²SCAN, the best at each charge that the defect held. A relaxation stops, often at its first step in the second functional, once it is predicted to gain under 4 meV more in the first or 8 meV in the second, and that gain is counted. One that runs out of steps may have up to 50 meV left. The size correction (after Kumagai and Oba) uses a static permittivity of 8.4 to 9.3 by axis.", "Only the nearest neighbours are listed, so longer bonds may be left out. In such a compound of V, HSE06's gap may be too wide as well as too narrow, and the levels' depths err with it. The edges' error also passes into the formation energies of charged states, and of those with a shallow or localised carrier.", "The remaining notes are on the crystal's structure and ground state.", "In our tests on thirteen oxides of pentavalent V, the gap in r²SCAN was from 13% narrower than the measured one to 30% wider, and more often wider."], "caution": "Some of these results are doubtful; see the notes after them.", "values": {"host_band_gap_eV": 4.98, "stable_charges": [0, -1], "further_charges_may_be_stable": true, "transition_levels": [{"charges": "0/-1", "above_valence_band_eV": 1.03, "below_conduction_band_eV": 3.95, "kind": "hole localised at the defect"}], "formation_energy_with_fermi_level_at_valence_band_top_eV": {"0": 2.43, "-1": 3.46}, "formation_energy_with_fermi_level_in_mid_gap_eV": 0.97, "growth_for_these_energies": {"favours_the_defect": "most", "chemical_potentials_from_elements_at_0_K_eV": {"Li": -3.44, "Mg": -4.96}, "in_equilibrium_with": ["O₂ gas at 1000 K and 1 bar", "solid Mg₂V₂O₇ from the Materials Project", "solid LiMg₄V₃O₁₂ from the Materials Project"]}, "unpaired_electrons": {"0": 1, "-1": 0}, "capture_of_a_carrier": {"charge_before": 0, "captures": "electron", "zero_phonon_line_eV": 3.95, "relaxation_energy_eV": 0.93, "mean_phonon_energy_meV": 78, "huang_rhys_factor": 11.9, "classical_barrier_to_nonradiative_capture_eV": 2.47, "emission_peak_if_radiative_eV": 3.02, "emission_width_at_300_K_eV": 0.66}}, "structure": {"cell": {"a": 5.992, "c": 13.728}, "sites": [["Mg", "9d", 0.5, 0, 0.5], ["V", "6c", 0, 0, 0.3759], ["O", "6c", 0, 0, 0.2445], ["O", "18h", 0.154, 0.846, 0.5824]], "relaxed_in": "r²SCAN", "starting_structure": "a calculated one from the Materials Project"}, "ground_state": {"method": "r²SCAN", "program": "our DFT code", "energy_above_hull_meV_per_atom": 19, "magnetic_order": "none"}, "notes_on_the_results": {"notes": ["Aligned by the mean electrostatic potential, HSE06's valence-band top lies 0.74 eV below r²SCAN's, and its conduction-band bottom 0.54 eV above r²SCAN's, whose gap is 3.69 eV with the supercell's settings. Unless it is said below, a deep level stays put while those edges move, so its depth changes by that edge's shift.", "The formation energies and levels are from single points in our DFT code with r²SCAN, at the same k-point, on the structures that VASP relaxed: the perfect cell's and the defect's at charges of +1 and −1, and also as the trapped hole distorts it. The elements' energies are our DFT code's too, as the chemical potentials are. The structures, the spins, the orbitals that decide which states count and the relaxation that follows a capture are VASP's. So are r²SCAN's own gap and band edges above, and the energy by which the perfect crystal traps a carrier, which therefore compares only roughly with the energies here.", "At the level (0/−1) the hole is localised on a single O (one with 2 Mg and 1 V neighbours). Its energy is taken from the orbital that it empties, in the distorted cell with that orbital filled, since r²SCAN would spread it out, and moves with the valence-band top from r²SCAN to HSE06. It isn't known whether the defect can turn positive, since no starting structure put a second hole into the first one's distortion.", "At a charge of −1, it has 6 O at 2.03 to 2.21 Å, where Mg had 6 O at 2.03 to 2.13 Å. At a charge of 0 the defect has the localised hole. 64% of its orbital is on one O, with 6% on another O nearby. The first O's bond to V, of 1.71 Å, lengthens by 0.13 Å, and its 2 bonds to Mg, of 2.10 Å, lengthen by 0.06 Å. Farther out, one Li at 3.43 Å moves most, by 0.19 Å outwards.", "At a charge of 0 the defect can capture an electron from the conduction-band bottom, which frees 3.95 eV. The atoms then move, by 1.5 amu^½ Å in mass-weighted distance, and give 0.93 eV to phonons, so the emission peaks at 3.02 eV. Of that relaxation, 0.32 eV is the correction for the cell's size, mostly for the ions' polarisation beyond it. The motion and its forces are only those within the cell. By the forces that set off that motion, the phonons' mean energy is 78 meV, and so the Huang–Rhys factor is 12. That makes the band 0.63 eV wide at half its height in the cold, and 0.66 eV at 300 K. The two states' parabolas cross 2.5 eV up, which is the classical barrier to capture without light. Any error in HSE06's gap passes into these energies. Stiff modes rule the phonons' mean energy, so the Huang–Rhys factor is a lower bound. The electron is taken from its band's edge, though by this method it first traps itself in this crystal, by 0.84 eV, which would lower the zero-phonon line by as much. In our tests in GaN, this method's emission peaks were 0.15 to 0.9 eV too low.", "By this method a hole also traps itself in the perfect crystal, by 0.52 eV, so no more than the rest of its depth binds it to the defect.", "With the Fermi level at the valence-band top, the formation energy is 4.17 eV at a charge of +1. By these runs that charge is never stable, and in a larger cell the defect may not keep it.", "O₂ is taken as no richer than at 1000 K and 1 bar, and all else is at 0 K. With the Fermi level less than 1.52 eV below the conduction-band bottom its energy is below zero, so it would form until it had pushed the Fermi level back.", "The remaining notes are on the crystal's structure and ground state.", "The crystal lies 19 meV per atom above another structure of this formula, one from the Materials Project in space group Cmce."]}, "run_times": {"this_property": ["Our DFT code, r²SCAN single point (13 atoms, 4×4×4 k-mesh): 5 s on 4 vCPUs (AMD EPYC).", "Our DFT code, HSE06 single point with band energies (13 atoms, 50 k-points, bands at 4 k-points): 32 s on 16 vCPUs (AMD EPYC).", "Our DFT code, r²SCAN single point with band energies (13 atoms, 5×5×5 k-mesh, bands at 4 k-points): 6 s on 4 vCPUs (AMD EPYC).", "Our DFT code, r²SCAN DFPT Γ-point phonons, permittivity and Born charges with their ground state (13 atoms, 4×4×4 k-mesh, further k-points of its own for the field's response): 18 s on 16 vCPUs (AMD EPYC).", "pydefect, finite-size charge corrections, 16 runs: 2 to 3 s each on 4 vCPUs (AMD EPYC), summing to 39 s.", "Our DFT code, r²SCAN single point, 4 runs (78 atoms, 1 k-point): from 23 s to 27 s (both of those: charged cell) on 4 vCPUs (Intel Xeon), summing to 1.7 min.", "Our DFT code, r²SCAN single point with band energies (13 atoms, 5×5×5 k-mesh, bands at 16 k-points): 11 s on 4 vCPUs (Intel Xeon).", "Its runs, timed or not, include those on the perfect crystal, and any on an element, but not those behind its hull of competing phases."]}}